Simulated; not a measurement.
{"formula": "Ba10Sr6Ca", "space_group": "P-31m", "property": "electric field gradients and quadrupole couplings", "method": {"name": "r²SCAN", "program": "dft", "known_error": "In our tests on 74 crystals, none a known magnet or with a U, 83 quadrupole couplings lay typically 10% from the measured ones, but small ones can be far off, and in four salts with nearly degenerate d orbitals Fe's Mössbauer splittings were mostly 1.6 to 3 times too large."}, "notes": ["The gradients are for atoms at rest. Vzz is the tensor's principal value of largest size. A coupling is the size of eQVzz/h, for the isotope's tabulated quadrupole moment Q (Stone, IAEA, INDC(NDS)-0833, 2021). A site's number counts its element's sites in the structure's order."], "caution": "Some of these results are doubtful; see the notes after them.", "structure": {"cell": {"a": 12.011, "c": 8.59}, "sites": [["Ba", "2c", "1/3", "2/3", 0], ["Ba", "2d", "1/3", "2/3", 0.5], ["Ba", "6k", 0.3014, 0, 0.3351], ["Sr", "6k", 0.3471, 0, 0.846], ["Ca", "1a", 0, 0, 0]], "relaxed_in": "r²SCAN", "starting_structure": "a calculated one from the Alexandria database"}, "values": {"sites": {"Ba1": {"Vzz_1e21_V_per_m2": -3.3, "asymmetry": 0.58, "Vzz_axis": "at right angles to c", "isotope": "137Ba", "quadrupole_coupling_size_MHz": 18.8, "highest_NQR_line_MHz": 9.93}, "Ba2": {"Vzz_1e21_V_per_m2": -2.57, "asymmetry": 0.89, "Vzz_axis": "at right angles to c", "isotope": "137Ba", "quadrupole_coupling_size_MHz": 14.7, "highest_NQR_line_MHz": 8.26}, "Ba3": {"Vzz_1e21_V_per_m2": 2.14, "asymmetry": 0.12, "isotope": "137Ba", "quadrupole_coupling_size_MHz": 12.2, "highest_NQR_line_MHz": 6.12}, "Sr": {"Vzz_1e21_V_per_m2": -2.06, "asymmetry": 0.64, "isotope": "87Sr", "quadrupole_coupling_size_MHz": 15.2, "highest_NQR_line_MHz": 2.44}, "Ca": {"Vzz_1e21_V_per_m2": -1.21, "asymmetry": 0.99, "isotope": "43Ca", "quadrupole_coupling_size_MHz": 1.19, "highest_NQR_line_MHz": 0.228}}}, "ground_state": {"method": "r²SCAN", "program": "dft", "energy_above_hull_meV_per_atom": 54, "magnetic_order": "antiferromagnetic", "kind_of_order_is_decided_in_this_method": false}, "notes_on_the_results": {"notes": ["At Sr and Ca, a coarser mesh of k-points may change the gradient by up to a quarter, or by 0.04 × 10²¹ V/m² where it is small.", "The gradients are those of the magnetic state, whose order, uneven filling of the orbitals or slight distortion can give a site a gradient or an asymmetry that the structure's symmetry forbids. Where it makes a site's atoms differ, the largest is given. Vzz runs from −1.99 to +2.14 at Ba3 and from −2.06 to +1.87 at Sr. An NQR line leaves out the hyperfine field of that order, which would split it.", "Where the asymmetry is near 1, Vzz's sign and axis say little.", "The remaining notes are on the crystal's structure and ground state.", "The magnetic order is undecided, since the orders that were compared may have ended in different structures or states. DFT often gives a metal weak moments that the real one lacks, so this one's may not be real.", "In its magnetic order, a distortion strains the crystal by up to 2.7% and shifts atoms by up to 0.05 Å, which is averaged out in the structure that is given."]}, "run_times": {"this_property": ["r²SCAN single point with electric field gradients, with its SCF unconverged, 2 runs (34 atoms, 48 k-points, spin-polarised): 16 to 32 min each on 16 vCPUs (AMD EPYC).", "r²SCAN single point with electric field gradients (34 atoms, 48 k-points, spin-polarised): 21 min on 32 vCPUs (AMD EPYC).", "r²SCAN single point with electric field gradients (34 atoms, 24 k-points, spin-polarised): 23 min on 16 vCPUs (AMD EPYC).", "Together these used 30 vCPU-hours."]}}